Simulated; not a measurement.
{"formula": "Sc5Sn2", "space_group": "C2/c", "property": "Bader charges", "method": {"name": "r²SCAN, with Bader's analysis of the density", "program": "our DFT code", "known_error": "In our tests on over 100 crystals, our DFT code's and VASP's mean charges of an element differed by 0.01 e in the median, and by about 0.3 e at most, in perchlorates, where our DFT code's match a calculation with all the electrons."}, "notes": ["Sites are numbered by element in the order of the structure's list, and are given only where an element's atoms differ by 0.05 e or more.", "A Bader charge is not an oxidation state: in a salt it's usually smaller, and in an alloy it also counts how the atoms share the space.", "Our own script averages the atoms' charges, and gives any maximum of the density on a bond between two like atoms of a non-metal or metalloid to those atoms.", "Electrons between the atoms, as in an electride, count as an atom's unless the density has a maximum there.", "The values leave out spin–orbit coupling."], "caution": "The crystal's structure or ground state is in some doubt; see the notes after the results.", "structure": {"cell": {"a": 14.782, "b": 5.438, "c": 8.172, "beta": 96.24}, "sites": [["Sc", "4e", 0, 0.2359, 0.25], ["Sc", "8f", 0.1296, 0.1888, 0.9563], ["Sc", "8f", 0.2164, 0.351, 0.3147], ["Sn", "8f", 0.088, 0.3062, 0.5979]], "relaxed_in": "r²SCAN", "starting_structure": "a calculated one from the Alexandria database"}, "values": {"mean_charges_e": {"Sc": 0.91, "Sn": -2.27}, "charges_of_unlike_sites_e": {"Sc1": 1.13, "Sc2": 1.05, "Sc3": 0.65}, "mean_basin_volumes_Å3": {"Sc": 17.0, "Sn": 39.2}}, "ground_state": {"method": "r²SCAN", "program": "our DFT code", "energy_above_hull_meV_per_atom": 121, "magnetic_order": "ferromagnetic", "kind_of_order_is_decided_in_this_method": false}, "notes_on_the_results": {"notes": ["The remaining notes are on the crystal's structure and ground state.", "The magnetic order is undecided, since the lowest states are too close to rank with confidence. DFT often gives a metal weak moments that the real one lacks, so this one's may not be real."]}, "run_times": {"this_property": ["Our DFT code, r²SCAN single point with Bader charges (14 atoms, 288 k-points, spin-polarised): 93 s on 16 vCPUs (Intel Xeon)."]}}